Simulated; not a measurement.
{"formula": "Rb4Na2BiSb", "space_group": "P-6m2", "property": "electric field gradients and quadrupole couplings", "method": {"name": "r²SCAN+rVV10", "program": "dft", "known_error": "In our tests on 74 crystals, 83 quadrupole couplings of various elements lay typically 10% from the measured ones, and within 25% four times in five, though small ones can be far off."}, "notes": ["The gradients are for atoms at rest. Vzz is the tensor's principal value of largest size. A coupling is the size of eQVzz/h, for the isotope's tabulated quadrupole moment Q (Stone, IAEA, INDC(NDS)-0833, 2021, and for Bi arXiv:2503.19488). A site's number counts its element's sites in the structure's order. The gradients are calculated with harder PAW data than usual, which can change the gradients at elements other than Bi by about a tenth.", "Spin–orbit coupling is left out, which can move the gradients at and beside Bi and Sb. In our tests it moved some heavy elements' by next to nothing, and Bi's in Bi₂Se₃ by over half.", "The remaining notes are on the crystal's structure and ground state.", "The ground state's two gaps alone don't show whether spin–orbit coupling has inverted the bands.", "Without spin–orbit coupling, the gap in r²SCAN+rVV10 of a compound of Pb, Bi or Po can be far wider than the real one, as it is in PbTe and Bi₂Te₃.", "With spin–orbit coupling a gap in r²SCAN+rVV10 is usually too narrow, unless the bands are inverted, so it needn't be nearer the real one than the gap without."], "structure": {"cell": {"a": 5.735, "c": 11.642}, "sites": [["Rb", "2g", 0, 0, 0.3378], ["Rb", "2h", "1/3", "2/3", 0.1667], ["Na", "1e", "2/3", "1/3", 0], ["Na", "1f", "2/3", "1/3", 0.5], ["Bi", "1a", 0, 0, 0], ["Sb", "1d", "1/3", "2/3", 0.5]], "relaxed_in": "r²SCAN+rVV10", "starting_structure": "a calculated one from the Open Quantum Materials Database"}, "values": {"sites": {"Rb1": {"Vzz_1e21_V_per_m2": -1.07, "asymmetry": 0.0, "isotope": "87Rb", "quadrupole_coupling_size_MHz": 3.44, "highest_NQR_line_MHz": 1.72}, "Rb2": {"Vzz_1e21_V_per_m2": -1.76, "asymmetry": 0.0, "isotope": "87Rb", "quadrupole_coupling_size_MHz": 5.68, "highest_NQR_line_MHz": 2.84}, "Na1": {"Vzz_1e21_V_per_m2": 1.69, "asymmetry": 0.0, "isotope": "23Na", "quadrupole_coupling_size_MHz": 4.26, "highest_NQR_line_MHz": 2.13}, "Na2": {"Vzz_1e21_V_per_m2": 1.74, "asymmetry": 0.0, "isotope": "23Na", "quadrupole_coupling_size_MHz": 4.37, "highest_NQR_line_MHz": 2.19}, "Bi": {"Vzz_1e21_V_per_m2": 0.045, "asymmetry": 0.0, "Vzz_axis": "along c", "isotope": "209Bi", "quadrupole_coupling_size_MHz": 0.456, "highest_NQR_line_MHz": 0.076}, "Sb": {"Vzz_1e21_V_per_m2": -1.33, "asymmetry": 0.0, "isotope": "121Sb", "quadrupole_coupling_size_MHz": 17.5, "highest_NQR_line_MHz": 5.25}}}, "ground_state": {"method": "r²SCAN+rVV10", "program": "dft", "energy_above_hull_meV_per_atom": 1, "magnetic_order": "none"}, "notes_on_the_results": {"notes": ["By Löwdin's projections, Bi's p orbital along the axis of Vzz holds 1.59 electrons, and the two across it 1.57 each on average. These counts move charge from anions to cations, so they compare only between sites with like neighbours, and to about 0.03 electron. In our tests an imbalance of under 0.2 electron followed the gradient poorly."]}, "run_times": {"this_property": ["r²SCAN+rVV10 single point with electric field gradients (8 atoms, 196 k-points, 800 eV cutoff): 86 s on 4 vCPUs (Intel Xeon).", "r²SCAN+rVV10 single point (8 atoms, 196 k-points): 31 s on 4 vCPUs (Intel Xeon).", "Together these used 7.8 vCPU-minutes."]}}